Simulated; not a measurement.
{"series": "A free film of polar orthorhombic (Pca2₁) ZrO2 with (101) faces, 8 layers of cations thick, with its lattice free", "what_changes": "what cancels the polarisation's bound charge", "about": "These values are gathered from the members' own records, and the series may have further members that aren't given here. A pair of members is compared in the methods that have both. The methods disagree on it if two put it in opposite orders, each by more than any stated margin, and it's otherwise too close to tell if one is within that margin. Signs are counted likewise. A percentage is null where the mean size is within the margin. Agreement between methods doesn't show that they're right.", "quantities": [{"quantity": "the film's gap, in eV", "methods_and_checks": [{"for": ["nothing"], "about": "Single points, in VASP unless another code is named, on r²SCAN+rVV10 structures that the learned potential PET-MAD searched, at 0 K with static nuclei. One-shot HSE06 is HSE06's energy and levels on r²SCAN+rVV10's orbitals, without self-consistency. The crystals' ionisation energies in HSE06, one-shot or self-consistent, against 9 from photoemission on oxides and GaN: 7% off on average (our mark is 10%), and 3 are too large in size; the changes between them are 71% off (mark 50%), and 24 of 27 go the right way. This missed our marks. A search with twice the effort, from another seed, found a lower form, by over 0.02 J/m², in 0 of 40 bare films that keep their phase. The largest gain was 0.00 J/m², or 0% of their mean surface energy. The records give the forms so found, but a film with no such start may have missed as much. One-shot gaps are wider than self-consistent ones by 10% in TiO2, 32% in CeO2, and within 5% of them in our other compounds that had both."}, {"for": ["1 × (OH⁻ added on the polarisation's positive face and H⁺ added on its negative one)"], "about": "Single points, in VASP unless another code is named, on r²SCAN+rVV10 structures that the learned potential PET-MAD searched, at 0 K with static nuclei. One-shot HSE06 is HSE06's energy and levels on r²SCAN+rVV10's orbitals, without self-consistency. The crystals' ionisation energies in HSE06, one-shot or self-consistent, against 9 from photoemission on oxides and GaN: 7% off on average (our mark is 10%), and 3 are too large in size; the changes between them are 71% off (mark 50%), and 24 of 27 go the right way. This missed our marks. A search with twice the effort, from another seed, found a lower form, by over 0.02 J/m², in 3 of 34 films with an ending or moved ions that keep their phase. The largest gain was 0.09 J/m², or 8% of their mean surface energy. The records give the forms so found, but a film with no such start may have missed as much. With hydrogen on the faces, the levels depend on which of several nearly tied arrangements is lowest. In 33 of our first 94 watered films with several forms, those within 0.1 eV of each other differed by over 0.5 eV in the vacuum's step, and by up to 1.9 eV, or 30% of an ionisation energy. One-shot gaps are wider than self-consistent ones by 10% in TiO2, 32% in CeO2, and within 5% of them in our other compounds that had both."}], "members": [{"member": "nothing", "note": "It has left its phase, as it was cut, and its middle fits the polar orthorhombic (Pca2₁) crystal.", "r²SCAN+rVV10": 4.04, "one-shot HSE06": 5.23, "HSE06": 5.12}, {"member": "1 × (OH⁻ added on the polarisation's positive face and H⁺ added on its negative one)", "r²SCAN+rVV10": 4.15, "one-shot HSE06": 5.35, "HSE06": 5.26}], "agreement": {"margin": 0.05, "all methods": {"on_each_member's_sign": {"agree": 2, "disagree": 0}, "on_each_pair's_order": {"agree": 1, "disagree": 0}}, "one-shot HSE06 against r²SCAN+rVV10": {"on_each_member's_sign": {"agree": 2, "disagree": 0}, "on_each_pair's_order": {"agree": 1, "disagree": 0}, "mean_difference": 1.19, "mean_absolute_difference_as_percent_of_the_mean_size": 29.2, "mean_absolute_difference_in_changes_between_members_as_percent_of_their_mean_size": 9.1}, "HSE06 against r²SCAN+rVV10": {"on_each_member's_sign": {"agree": 2, "disagree": 0}, "on_each_pair's_order": {"agree": 1, "disagree": 0}, "mean_difference": 1.09, "mean_absolute_difference_as_percent_of_the_mean_size": 26.7, "mean_absolute_difference_in_changes_between_members_as_percent_of_their_mean_size": 27.3}}}, {"quantity": "the mean strain of the free lattice, in per cent", "methods_and_checks": [{"for": ["nothing"], "about": "Single points, in VASP unless another code is named, on r²SCAN+rVV10 structures that the learned potential PET-MAD searched, at 0 K with static nuclei. One-shot HSE06 is HSE06's energy and levels on r²SCAN+rVV10's orbitals, without self-consistency. It hasn't been checked against measurements. A search with twice the effort, from another seed, found a lower form, by over 0.02 J/m², in 0 of 40 bare films that keep their phase. The largest gain was 0.00 J/m², or 0% of their mean surface energy. The records give the forms so found, but a film with no such start may have missed as much."}, {"for": ["1 × (OH⁻ added on the polarisation's positive face and H⁺ added on its negative one)"], "about": "Single points, in VASP unless another code is named, on r²SCAN+rVV10 structures that the learned potential PET-MAD searched, at 0 K with static nuclei. One-shot HSE06 is HSE06's energy and levels on r²SCAN+rVV10's orbitals, without self-consistency. It hasn't been checked against measurements. A search with twice the effort, from another seed, found a lower form, by over 0.02 J/m², in 3 of 34 films with an ending or moved ions that keep their phase. The largest gain was 0.09 J/m², or 8% of their mean surface energy. The records give the forms so found, but a film with no such start may have missed as much."}], "members": [{"member": "nothing", "note": "It has left its phase, as it was cut, and its middle fits the polar orthorhombic (Pca2₁) crystal.", "r²SCAN+rVV10": 0.38}, {"member": "1 × (OH⁻ added on the polarisation's positive face and H⁺ added on its negative one)", "r²SCAN+rVV10": -0.98}]}, {"quantity": "the vacuum's level beside the polarisation's negative face, over that beside its positive one, in eV", "methods_and_checks": [{"for": ["nothing"], "about": "Single points, in VASP unless another code is named, on r²SCAN+rVV10 structures that the learned potential PET-MAD searched, at 0 K with static nuclei. One-shot HSE06 is HSE06's energy and levels on r²SCAN+rVV10's orbitals, without self-consistency. It hasn't been checked against measurements. A search with twice the effort, from another seed, found a lower form, by over 0.02 J/m², in 0 of 40 bare films that keep their phase. The largest gain was 0.00 J/m², or 0% of their mean surface energy. The records give the forms so found, but a film with no such start may have missed as much."}, {"for": ["1 × (OH⁻ added on the polarisation's positive face and H⁺ added on its negative one)"], "about": "Single points, in VASP unless another code is named, on r²SCAN+rVV10 structures that the learned potential PET-MAD searched, at 0 K with static nuclei. One-shot HSE06 is HSE06's energy and levels on r²SCAN+rVV10's orbitals, without self-consistency. It hasn't been checked against measurements. A search with twice the effort, from another seed, found a lower form, by over 0.02 J/m², in 3 of 34 films with an ending or moved ions that keep their phase. The largest gain was 0.09 J/m², or 8% of their mean surface energy. The records give the forms so found, but a film with no such start may have missed as much. With hydrogen on the faces, the levels depend on which of several nearly tied arrangements is lowest. In 33 of our first 94 watered films with several forms, those within 0.1 eV of each other differed by over 0.5 eV in the vacuum's step, and by up to 1.9 eV, or 30% of an ionisation energy."}], "members": [{"member": "nothing", "note": "It has left its phase, as it was cut, and its middle fits the polar orthorhombic (Pca2₁) crystal.", "r²SCAN+rVV10": 0.0, "r²SCAN": 0.0, "PBEsol": 0.01, "LDA": 0.01}, {"member": "1 × (OH⁻ added on the polarisation's positive face and H⁺ added on its negative one)", "r²SCAN+rVV10": 0.09, "r²SCAN": 0.08, "PBEsol": 0.09, "LDA": 0.12}], "agreement": {"margin": 0.05, "all methods": {"on_each_member's_sign": {"agree": 1, "disagree": 0, "too_close_to_tell": 1}, "on_each_pair's_order": {"agree": 1, "disagree": 0}}, "r²SCAN against r²SCAN+rVV10": {"on_each_member's_sign": {"agree": 1, "disagree": 0, "too_close_to_tell": 1}, "on_each_pair's_order": {"agree": 1, "disagree": 0}, "mean_difference": -0.005, "mean_absolute_difference_as_percent_of_the_mean_size": null, "mean_absolute_difference_in_changes_between_members_as_percent_of_their_mean_size": 11.1}, "PBEsol against r²SCAN+rVV10": {"on_each_member's_sign": {"agree": 1, "disagree": 0, "too_close_to_tell": 1}, "on_each_pair's_order": {"agree": 1, "disagree": 0}, "mean_difference": 0.005, "mean_absolute_difference_as_percent_of_the_mean_size": null, "mean_absolute_difference_in_changes_between_members_as_percent_of_their_mean_size": 11.1}, "LDA against r²SCAN+rVV10": {"on_each_member's_sign": {"agree": 1, "disagree": 0, "too_close_to_tell": 1}, "on_each_pair's_order": {"agree": 1, "disagree": 0}, "mean_difference": 0.02, "mean_absolute_difference_as_percent_of_the_mean_size": null, "mean_absolute_difference_in_changes_between_members_as_percent_of_their_mean_size": 22.2}}}]}